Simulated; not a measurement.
{"series": "the step X–H + HF → X–F + H₂ (X is the site's own atom), at the dangling bonds in a stack of SiO₂ on relaxed Si₀.₅Ge₀.₅(001)", "what_changes": "the site", "about": "These values are gathered from the members' own records, and the series may have further members that aren't given here. A pair of members is compared in the methods that have both. The methods disagree on it if two put it in opposite orders, each by more than any stated margin, and it's otherwise too close to tell if one is within that margin. Signs are counted likewise. A percentage is null where the mean size is within the margin. Agreement between methods doesn't show that they're right.", "quantities": [{"quantity": "the barrier from the start, in eV", "methods_and_checks": ["Plane-wave PAW DFT, with waves that fade out about a cutoff of 510 eV and end at 561, the one k-point (¼, ¼, ¼) and 0.01 eV of Gaussian smearing. A learned potential proposed each route, and r²SCAN and HSE06 each relaxed its ends and its elastic band, unless a member's note says otherwise. The other hybrids are single points on HSE06's path, and the other functionals on r²SCAN's. Each member has its own lowest route, so the partner atoms can differ, as well as what the series changes. A route has a start and an end. Each is this route's own local minimum, with the reactants or the products side by side, and their lowest form can lie well under it. A site alone was relaxed once from the clean stack's structure, with no search for lower forms. Against 10 measured activation energies of H₂'s reaction with dangling bonds and of the H's loss, with zero-point terms, HSE06 was 0.35 eV off on average (16% of their size). That missed our marks, but beat predicting no change between like cases. The others' mean misses were: HISS 0.36 eV (17%), r²SCAN 0.39 eV (18%). At the Si and Ge of a channel, its barriers counted from H₂ in the gas were on average 0.33 eV too low (21%), and its energies to free an H atom 0.48 eV too high (18%). Some of the measured barriers count from H₂ dissolved in the oxide, which could move that first error by 0.1 eV (6%) either way. Those are all in Si, SiGe, SiC or SiO₂, and no other material's, passivant's or step's energy was checked."], "members": [{"member": "a dangling bond on Ge, backed by two Si and one Ge, at H106, 0.9 Å into the Si₀.₅Ge₀.₅ from interface 1, relaxed Si₀.₅Ge₀.₅(001) under SiO₂", "HSE06": 1.9, "HISS": 2.07, "r²SCAN": 1.8, "r²SCAN+rVV10": 1.79, "RPBE": 1.74}, {"member": "a dangling bond on Ge, backed by two Si and one Ge, at H109, 0.5 Å into the Si₀.₅Ge₀.₅ from interface 2, relaxed Si₀.₅Ge₀.₅(001) under SiO₂", "note": "In r²SCAN another route's end, with the products placed otherwise, lies 0.62 eV under this one's, so the barrier from there is that much higher.", "HSE06": 1.55, "HISS": 1.7, "r²SCAN": 1.45, "r²SCAN+rVV10": 1.45, "RPBE": 1.24}], "agreement": {"margin": 0.05, "all methods": {"on_each_member's_sign": {"agree": 2, "disagree": 0}, "on_each_pair's_order": {"agree": 1, "disagree": 0}}, "HISS against HSE06": {"on_each_member's_sign": {"agree": 2, "disagree": 0}, "on_each_pair's_order": {"agree": 1, "disagree": 0}, "mean_difference": 0.16, "mean_absolute_difference_as_percent_of_the_mean_size": 9.3, "mean_absolute_difference_in_changes_between_members_as_percent_of_their_mean_size": 5.7}, "r²SCAN against HSE06": {"on_each_member's_sign": {"agree": 2, "disagree": 0}, "on_each_pair's_order": {"agree": 1, "disagree": 0}, "mean_difference": -0.1, "mean_absolute_difference_as_percent_of_the_mean_size": 5.8, "mean_absolute_difference_in_changes_between_members_as_percent_of_their_mean_size": 0.0}, "r²SCAN+rVV10 against HSE06": {"on_each_member's_sign": {"agree": 2, "disagree": 0}, "on_each_pair's_order": {"agree": 1, "disagree": 0}, "mean_difference": -0.105, "mean_absolute_difference_as_percent_of_the_mean_size": 6.1, "mean_absolute_difference_in_changes_between_members_as_percent_of_their_mean_size": 2.9}, "RPBE against HSE06": {"on_each_member's_sign": {"agree": 2, "disagree": 0}, "on_each_pair's_order": {"agree": 1, "disagree": 0}, "mean_difference": -0.235, "mean_absolute_difference_as_percent_of_the_mean_size": 13.6, "mean_absolute_difference_in_changes_between_members_as_percent_of_their_mean_size": 42.9}}}, {"quantity": "the reverse barrier, in eV", "methods_and_checks": ["Plane-wave PAW DFT, with waves that fade out about a cutoff of 510 eV and end at 561, the one k-point (¼, ¼, ¼) and 0.01 eV of Gaussian smearing. A learned potential proposed each route, and r²SCAN and HSE06 each relaxed its ends and its elastic band, unless a member's note says otherwise. The other hybrids are single points on HSE06's path, and the other functionals on r²SCAN's. Each member has its own lowest route, so the partner atoms can differ, as well as what the series changes. A route has a start and an end. Each is this route's own local minimum, with the reactants or the products side by side, and their lowest form can lie well under it. A site alone was relaxed once from the clean stack's structure, with no search for lower forms. Against 10 measured activation energies of H₂'s reaction with dangling bonds and of the H's loss, with zero-point terms, HSE06 was 0.35 eV off on average (16% of their size). That missed our marks, but beat predicting no change between like cases. The others' mean misses were: HISS 0.36 eV (17%), r²SCAN 0.39 eV (18%). At the Si and Ge of a channel, its barriers counted from H₂ in the gas were on average 0.33 eV too low (21%), and its energies to free an H atom 0.48 eV too high (18%). Some of the measured barriers count from H₂ dissolved in the oxide, which could move that first error by 0.1 eV (6%) either way. Those are all in Si, SiGe, SiC or SiO₂, and no other material's, passivant's or step's energy was checked."], "members": [{"member": "a dangling bond on Ge, backed by two Si and one Ge, at H106, 0.9 Å into the Si₀.₅Ge₀.₅ from interface 1, relaxed Si₀.₅Ge₀.₅(001) under SiO₂", "HSE06": 0.98, "HISS": 1.08, "r²SCAN": 0.92, "r²SCAN+rVV10": 0.91, "RPBE": 0.89}, {"member": "a dangling bond on Ge, backed by two Si and one Ge, at H109, 0.5 Å into the Si₀.₅Ge₀.₅ from interface 2, relaxed Si₀.₅Ge₀.₅(001) under SiO₂", "note": "In r²SCAN another route's end, with the products placed otherwise, lies 0.62 eV under this one's, so the barrier from there is that much higher.", "HSE06": 1.07, "HISS": 1.21, "r²SCAN": 1.04, "r²SCAN+rVV10": 1.04, "RPBE": 0.9}], "agreement": {"margin": 0.05, "all methods": {"on_each_member's_sign": {"agree": 2, "disagree": 0}, "on_each_pair's_order": {"agree": 0, "disagree": 0, "too_close_to_tell": 1}}, "HISS against HSE06": {"on_each_member's_sign": {"agree": 2, "disagree": 0}, "on_each_pair's_order": {"agree": 1, "disagree": 0}, "mean_difference": 0.12, "mean_absolute_difference_as_percent_of_the_mean_size": 11.7, "mean_absolute_difference_in_changes_between_members_as_percent_of_their_mean_size": 44.4}, "r²SCAN against HSE06": {"on_each_member's_sign": {"agree": 2, "disagree": 0}, "on_each_pair's_order": {"agree": 1, "disagree": 0}, "mean_difference": -0.045, "mean_absolute_difference_as_percent_of_the_mean_size": 4.4, "mean_absolute_difference_in_changes_between_members_as_percent_of_their_mean_size": 33.3}, "r²SCAN+rVV10 against HSE06": {"on_each_member's_sign": {"agree": 2, "disagree": 0}, "on_each_pair's_order": {"agree": 1, "disagree": 0}, "mean_difference": -0.05, "mean_absolute_difference_as_percent_of_the_mean_size": 4.9, "mean_absolute_difference_in_changes_between_members_as_percent_of_their_mean_size": 44.4}, "RPBE against HSE06": {"on_each_member's_sign": {"agree": 2, "disagree": 0}, "on_each_pair's_order": {"agree": 0, "disagree": 0, "too_close_to_tell": 1}, "mean_difference": -0.13, "mean_absolute_difference_as_percent_of_the_mean_size": 12.7, "mean_absolute_difference_in_changes_between_members_as_percent_of_their_mean_size": 88.9}}}, {"quantity": "the reaction energy, in eV", "methods_and_checks": ["Plane-wave PAW DFT, with waves that fade out about a cutoff of 510 eV and end at 561, the one k-point (¼, ¼, ¼) and 0.01 eV of Gaussian smearing. A learned potential proposed each route, and r²SCAN and HSE06 each relaxed its ends and its elastic band, unless a member's note says otherwise. The other hybrids are single points on HSE06's path, and the other functionals on r²SCAN's. Each member has its own lowest route, so the partner atoms can differ, as well as what the series changes. A route has a start and an end. Each is this route's own local minimum, with the reactants or the products side by side, and their lowest form can lie well under it. A site alone was relaxed once from the clean stack's structure, with no search for lower forms. Against 10 measured activation energies of H₂'s reaction with dangling bonds and of the H's loss, with zero-point terms, HSE06 was 0.35 eV off on average (16% of their size). That missed our marks, but beat predicting no change between like cases. The others' mean misses were: HISS 0.36 eV (17%), r²SCAN 0.39 eV (18%). At the Si and Ge of a channel, its barriers counted from H₂ in the gas were on average 0.33 eV too low (21%), and its energies to free an H atom 0.48 eV too high (18%). Some of the measured barriers count from H₂ dissolved in the oxide, which could move that first error by 0.1 eV (6%) either way. Those are all in Si, SiGe, SiC or SiO₂, and no other material's, passivant's or step's energy was checked."], "members": [{"member": "a dangling bond on Ge, backed by two Si and one Ge, at H106, 0.9 Å into the Si₀.₅Ge₀.₅ from interface 1, relaxed Si₀.₅Ge₀.₅(001) under SiO₂", "HSE06": 0.92, "HISS": 0.98, "r²SCAN": 0.88, "r²SCAN+rVV10": 0.88, "RPBE": 0.85}, {"member": "a dangling bond on Ge, backed by two Si and one Ge, at H109, 0.5 Å into the Si₀.₅Ge₀.₅ from interface 2, relaxed Si₀.₅Ge₀.₅(001) under SiO₂", "note": "In r²SCAN another route's end, with the products placed otherwise, lies 0.62 eV under this one's, so the barrier from there is that much higher.", "HSE06": 0.48, "HISS": 0.5, "r²SCAN": 0.41, "r²SCAN+rVV10": 0.42, "RPBE": 0.34}], "agreement": {"margin": 0.05, "all methods": {"on_each_member's_sign": {"agree": 2, "disagree": 0}, "on_each_pair's_order": {"agree": 1, "disagree": 0}}, "HISS against HSE06": {"on_each_member's_sign": {"agree": 2, "disagree": 0}, "on_each_pair's_order": {"agree": 1, "disagree": 0}, "mean_difference": 0.04, "mean_absolute_difference_as_percent_of_the_mean_size": 5.7, "mean_absolute_difference_in_changes_between_members_as_percent_of_their_mean_size": 9.1}, "r²SCAN against HSE06": {"on_each_member's_sign": {"agree": 2, "disagree": 0}, "on_each_pair's_order": {"agree": 1, "disagree": 0}, "mean_difference": -0.055, "mean_absolute_difference_as_percent_of_the_mean_size": 7.9, "mean_absolute_difference_in_changes_between_members_as_percent_of_their_mean_size": 6.8}, "r²SCAN+rVV10 against HSE06": {"on_each_member's_sign": {"agree": 2, "disagree": 0}, "on_each_pair's_order": {"agree": 1, "disagree": 0}, "mean_difference": -0.05, "mean_absolute_difference_as_percent_of_the_mean_size": 7.1, "mean_absolute_difference_in_changes_between_members_as_percent_of_their_mean_size": 4.5}, "RPBE against HSE06": {"on_each_member's_sign": {"agree": 2, "disagree": 0}, "on_each_pair's_order": {"agree": 1, "disagree": 0}, "mean_difference": -0.105, "mean_absolute_difference_as_percent_of_the_mean_size": 15.0, "mean_absolute_difference_in_changes_between_members_as_percent_of_their_mean_size": 15.9}}}, {"quantity": "the top's height over the separated reactants, with the site neutral, any molecule in the gas and any carrier at the band edge of Si₀.₅Ge₀.₅, in eV", "methods_and_checks": ["Plane-wave PAW DFT, with waves that fade out about a cutoff of 510 eV and end at 561, the one k-point (¼, ¼, ¼) and 0.01 eV of Gaussian smearing. A learned potential proposed each route, and r²SCAN and HSE06 each relaxed its ends and its elastic band, unless a member's note says otherwise. The other hybrids are single points on HSE06's path, and the other functionals on r²SCAN's. Each member has its own lowest route, so the partner atoms can differ, as well as what the series changes. A route has a start and an end. Each is this route's own local minimum, with the reactants or the products side by side, and their lowest form can lie well under it. A site alone was relaxed once from the clean stack's structure, with no search for lower forms. Against 10 measured activation energies of H₂'s reaction with dangling bonds and of the H's loss, with zero-point terms, HSE06 was 0.35 eV off on average (16% of their size). That missed our marks, but beat predicting no change between like cases. The others' mean misses were: HISS 0.36 eV (17%), r²SCAN 0.39 eV (18%). At the Si and Ge of a channel, its barriers counted from H₂ in the gas were on average 0.33 eV too low (21%), and its energies to free an H atom 0.48 eV too high (18%). Some of the measured barriers count from H₂ dissolved in the oxide, which could move that first error by 0.1 eV (6%) either way. Those are all in Si, SiGe, SiC or SiO₂, and no other material's, passivant's or step's energy was checked."], "members": [{"member": "a dangling bond on Ge, backed by two Si and one Ge, at H106, 0.9 Å into the Si₀.₅Ge₀.₅ from interface 1, relaxed Si₀.₅Ge₀.₅(001) under SiO₂", "HSE06": 1.82, "HISS": 1.94, "r²SCAN": 1.55, "r²SCAN+rVV10": 1.39, "RPBE": 1.91}, {"member": "a dangling bond on Ge, backed by two Si and one Ge, at H109, 0.5 Å into the Si₀.₅Ge₀.₅ from interface 2, relaxed Si₀.₅Ge₀.₅(001) under SiO₂", "note": "In r²SCAN another route's end, with the products placed otherwise, lies 0.62 eV under this one's, so the barrier from there is that much higher.", "HSE06": 1.72, "HISS": 1.82, "r²SCAN": 1.43, "r²SCAN+rVV10": 1.27, "RPBE": 1.79}], "agreement": {"margin": 0.05, "all methods": {"on_each_member's_sign": {"agree": 2, "disagree": 0}, "on_each_pair's_order": {"agree": 1, "disagree": 0}}, "HISS against HSE06": {"on_each_member's_sign": {"agree": 2, "disagree": 0}, "on_each_pair's_order": {"agree": 1, "disagree": 0}, "mean_difference": 0.11, "mean_absolute_difference_as_percent_of_the_mean_size": 6.2, "mean_absolute_difference_in_changes_between_members_as_percent_of_their_mean_size": 20.0}, "r²SCAN against HSE06": {"on_each_member's_sign": {"agree": 2, "disagree": 0}, "on_each_pair's_order": {"agree": 1, "disagree": 0}, "mean_difference": -0.28, "mean_absolute_difference_as_percent_of_the_mean_size": 15.8, "mean_absolute_difference_in_changes_between_members_as_percent_of_their_mean_size": 20.0}, "r²SCAN+rVV10 against HSE06": {"on_each_member's_sign": {"agree": 2, "disagree": 0}, "on_each_pair's_order": {"agree": 1, "disagree": 0}, "mean_difference": -0.44, "mean_absolute_difference_as_percent_of_the_mean_size": 24.9, "mean_absolute_difference_in_changes_between_members_as_percent_of_their_mean_size": 20.0}, "RPBE against HSE06": {"on_each_member's_sign": {"agree": 2, "disagree": 0}, "on_each_pair's_order": {"agree": 1, "disagree": 0}, "mean_difference": 0.08, "mean_absolute_difference_as_percent_of_the_mean_size": 4.5, "mean_absolute_difference_in_changes_between_members_as_percent_of_their_mean_size": 20.0}}}, {"quantity": "the reaction energy between the separated reactants and products, in eV", "methods_and_checks": ["Plane-wave PAW DFT, with waves that fade out about a cutoff of 510 eV and end at 561, the one k-point (¼, ¼, ¼) and 0.01 eV of Gaussian smearing. A learned potential proposed each route, and r²SCAN and HSE06 each relaxed its ends and its elastic band, unless a member's note says otherwise. The other hybrids are single points on HSE06's path, and the other functionals on r²SCAN's. Each member has its own lowest route, so the partner atoms can differ, as well as what the series changes. A route has a start and an end. Each is this route's own local minimum, with the reactants or the products side by side, and their lowest form can lie well under it. A site alone was relaxed once from the clean stack's structure, with no search for lower forms. Against 10 measured activation energies of H₂'s reaction with dangling bonds and of the H's loss, with zero-point terms, HSE06 was 0.35 eV off on average (16% of their size). That missed our marks, but beat predicting no change between like cases. The others' mean misses were: HISS 0.36 eV (17%), r²SCAN 0.39 eV (18%). At the Si and Ge of a channel, its barriers counted from H₂ in the gas were on average 0.33 eV too low (21%), and its energies to free an H atom 0.48 eV too high (18%). Some of the measured barriers count from H₂ dissolved in the oxide, which could move that first error by 0.1 eV (6%) either way. Those are all in Si, SiGe, SiC or SiO₂, and no other material's, passivant's or step's energy was checked."], "members": [{"member": "a dangling bond on Ge, backed by two Si and one Ge, at H106, 0.9 Å into the Si₀.₅Ge₀.₅ from interface 1, relaxed Si₀.₅Ge₀.₅(001) under SiO₂", "HSE06": -0.16, "HISS": -0.17, "r²SCAN": -0.38, "r²SCAN+rVV10": -0.43, "RPBE": -0.21}, {"member": "a dangling bond on Ge, backed by two Si and one Ge, at H109, 0.5 Å into the Si₀.₅Ge₀.₅ from interface 2, relaxed Si₀.₅Ge₀.₅(001) under SiO₂", "note": "In r²SCAN another route's end, with the products placed otherwise, lies 0.62 eV under this one's, so the barrier from there is that much higher.", "HSE06": -0.09, "HISS": -0.09, "r²SCAN": -0.31, "r²SCAN+rVV10": -0.36, "RPBE": -0.15}], "agreement": {"margin": 0.05, "all methods": {"on_each_member's_sign": {"agree": 2, "disagree": 0}, "on_each_pair's_order": {"agree": 1, "disagree": 0}}, "HISS against HSE06": {"on_each_member's_sign": {"agree": 2, "disagree": 0}, "on_each_pair's_order": {"agree": 1, "disagree": 0}, "mean_difference": -0.005, "mean_absolute_difference_as_percent_of_the_mean_size": 4.0, "mean_absolute_difference_in_changes_between_members_as_percent_of_their_mean_size": 14.3}, "r²SCAN against HSE06": {"on_each_member's_sign": {"agree": 2, "disagree": 0}, "on_each_pair's_order": {"agree": 1, "disagree": 0}, "mean_difference": -0.22, "mean_absolute_difference_as_percent_of_the_mean_size": 176.0, "mean_absolute_difference_in_changes_between_members_as_percent_of_their_mean_size": 0.0}, "r²SCAN+rVV10 against HSE06": {"on_each_member's_sign": {"agree": 2, "disagree": 0}, "on_each_pair's_order": {"agree": 1, "disagree": 0}, "mean_difference": -0.27, "mean_absolute_difference_as_percent_of_the_mean_size": 216.0, "mean_absolute_difference_in_changes_between_members_as_percent_of_their_mean_size": 0.0}, "RPBE against HSE06": {"on_each_member's_sign": {"agree": 2, "disagree": 0}, "on_each_pair's_order": {"agree": 1, "disagree": 0}, "mean_difference": -0.055, "mean_absolute_difference_as_percent_of_the_mean_size": 44.0, "mean_absolute_difference_in_changes_between_members_as_percent_of_their_mean_size": 14.3}}}]}